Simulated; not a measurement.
{"formula": "Gd3CuSiS7", "space_group": "P6_3", "property": "refractive index and optical absorption", "method": {"name": "r²SCAN by independent particles, moved to HSE06's gap, without excitons, local fields, phonons or spin–orbit coupling", "program": "dft", "known_error": "We have no test on magnets, and in our tests on 54 other crystals with direct gaps over 1.2 eV, it missed the refractive index measured below the gap by 3% on average."}, "notes": ["In a magnet one shift for all transitions is crude, and those within an ion's own shell, which colour many such crystals, are missing. r²SCAN misplaces the f levels of Gd, so the transitions from or to them are unreliable.", "The onsets share the error of HSE06's gap. In our tests on 80 compounds of Cu or Ag, HSE06 missed the measured gap by 0.35 eV on average, and was usually too narrow.", "Coordinates of k are in the reciprocal axes of the conventional cell.", "The remaining notes are on the crystal's structure and ground state.", "The gap in r²SCAN is typically 20 to 30% too narrow, by our tests.", "r²SCAN can choose the wrong magnetic order, or give one to a crystal that really has none."], "caution": "Some of these results are doubtful; see the notes after them.", "values": {"refractive_index_at_long_wavelengths": 2.58, "electronic_permittivity": 6.68, "refractive_index_at_589_nm": 2.75, "refractive_index_at_589_nm_by_polarisation": {"across c": 2.78, "along c": 2.68}, "birefringence_at_long_wavelengths": 0.077, "birefringence_at_589_nm": 0.104, "abbe_number": 11, "onset_of_direct_absorption_at_1_per_μm_eV": 2.99, "onset_above_band_gap_eV": 0.39, "onset_of_direct_absorption_at_10_per_μm_eV": 3.17, "direct_absorption_at_589_nm_per_μm": 0, "efficiency_of_an_ideal_solar_cell_0.5_μm_thick_by_direct_absorption_percent": 4.6}, "structure": {"cell": {"a": 9.976, "c": 5.72}, "sites": [["Gd", "6c", 0.1271, 0.3571, 0], ["Cu", "2a", 0, 0, 0.4634], ["Si", "2b", "1/3", "2/3", 0.5888], ["S", "2b", "1/3", "2/3", 0.2217], ["S", "6c", 0.0911, 0.2544, 0.4771], ["S", "6c", 0.1088, 0.5851, 0.7349]], "relaxed_in": "r²SCAN", "starting_structure": "a calculated one from the Materials Project"}, "ground_state": {"method": "r²SCAN", "program": "dft", "energy_above_hull_meV_per_atom": 0, "magnetic_order": "ferrimagnetic", "kind_of_order_is_decided_in_this_method": false}, "notes_on_the_results": {"notes": ["Every transition is moved up by 0.72 eV, which makes the least direct gap 2.79 eV, as in HSE06. The band gap in HSE06 is 2.60 eV, and without phonons nothing is absorbed between the two.", "The transition across r²SCAN's least direct gap, at a point near k = (0.32, 0.22, 0), is weak: its Kane energy 2|p|²/m is 0.02 eV, as a mean over polarisations (0.03 across c and 0.01 along c). The first transition at that point whose mean Kane energy is 1 eV or more lies 1.42 eV higher.", "The polarisations' onsets lie close together: their spread, from where one reaches 1 per μm to where all do, is 0.03 eV.", "Up to 10 eV, the mean ε₂, smoothed, has peaks of 2.6 at 3.4 eV and 9.6 at 7.2 eV.", "Sunlight (AM1.5G) offers 5.1 mA/cm² above the band gap of 2.60 eV, of which a film 500 nm thick on a mirror, with no reflection at its front, absorbs 2.2 by direct transitions. With only the radiative loss of a perfect absorber with that gap, a film's efficiency would be 4.6%.", "The order of its spins splits polarisations that the given structure makes alike, so the spread of the onsets is unsure, and the birefringence may owe something to that order.", "The remaining notes are on the crystal's structure and ground state.", "The magnetic order is undecided, since the lowest states are too close to rank with confidence.", "The gap depends on the order: in r²SCAN and on the same k-points, another state, with opposed spins and no net moment, has a gap that is 0.05 eV wider."]}, "run_times": {"this_property": ["HSE06 single point with band energies (24 atoms, 36 k-points, bands at 9 k-points, spin-polarised): 2.6 min on 32 vCPUs (AMD EPYC).", "r²SCAN single point with independent-particle optics, 2 runs (24 atoms, 128 k-points, spin-polarised): 5.0 min (1 k-point for the optics, 111 empty bands) and 48 min (166 empty bands) on 16 vCPUs (AMD EPYC).", "Together these used 15 vCPU-hours."]}}